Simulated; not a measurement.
{"formula": "CoMnIO6", "space_group": "P-31c", "property": "electric field gradients and quadrupole couplings", "method": {"name": "r²SCAN+U (U = 2.3 eV on Co and 1.7 eV on Mn)", "program": "dft", "known_error": "In our tests on 74 crystals, none a known magnet or with a U, 83 quadrupole couplings lay typically 10% from the measured ones, but small ones can be far off, and in four salts with nearly degenerate d orbitals Fe's Mössbauer splittings were mostly 1.6 to 3 times too large."}, "notes": ["The gradients are for atoms at rest. Vzz is the tensor's principal value of largest size. A coupling is the size of eQVzz/h, for the isotope's tabulated quadrupole moment Q (Stone, IAEA, INDC(NDS)-0833, 2021).", "Spin–orbit coupling is left out, which can move the gradients at and beside I. In our tests it moved some heavy elements' by next to nothing, and Bi's in Bi₂Se₃ by over half.", "The gradients are those of the magnetic state, whose order, uneven filling of the orbitals or slight distortion can give a site a gradient or an asymmetry that the structure's symmetry forbids. Where it makes a site's atoms differ, the largest is given. An NQR line leaves out the hyperfine field of that order, which would split it.", "The remaining notes are on the crystal's structure and ground state.", "In our tests on oxides of divalent Mn or Ni, the gap in r²SCAN with a U was mostly too narrow, by up to 1.8 eV.", "r²SCAN+U can choose the wrong magnetic order, or give one to a crystal that really has none."], "caution": "Some of these results are doubtful; see the notes after them.", "values": {"sites": {"Co": {"Vzz_1e21_V_per_m2": -0.69, "asymmetry": 0.0, "isotope": "59Co", "quadrupole_coupling_size_MHz": 7.01, "highest_NQR_line_MHz": 1.5}, "Mn": {"Vzz_1e21_V_per_m2": -1.53, "asymmetry": 0.0, "isotope": "55Mn", "quadrupole_coupling_size_MHz": 12.2, "highest_NQR_line_MHz": 3.67}, "I": {"Vzz_1e21_V_per_m2": 4.39, "asymmetry": 0.0, "Vzz_axis": "along c", "isotope": "127I", "quadrupole_coupling_size_MHz": 73.1, "highest_NQR_line_MHz": 21.9}, "O": {"Vzz_1e21_V_per_m2": -13.0, "asymmetry": 0.96, "isotope": "17O", "quadrupole_coupling_size_MHz": 8.02, "highest_NQR_line_MHz": 2.13}}}, "structure": {"cell": {"a": 4.947, "c": 9.349}, "sites": [["Co", "2c", "1/3", "2/3", 0.25], ["Mn", "2b", 0, 0, 0], ["I", "2d", "2/3", "1/3", 0.25], ["O", "12i", 0.0021, 0.3618, 0.6384]], "relaxed_in": "r²SCAN+U (U = 2.3 eV on Co and 1.7 eV on Mn)", "starting_structure": "a calculated one from the Alexandria database"}, "ground_state": {"method": "r²SCAN+U", "program": "dft", "energy_above_hull_meV_per_atom": 42, "magnetic_order": "antiferromagnetic"}, "notes_on_the_results": {"notes": ["By Löwdin's projections, I's p orbital along the axis of Vzz holds 0.82 electrons, and the two across it 0.83 each on average. These counts move charge from anions to cations, so they compare only between sites with like neighbours, and to about 0.03 electron. In our tests an imbalance of under 0.2 electron followed the gradient poorly.", "Where the asymmetry is near 1, Vzz's sign and axis say little."]}, "run_times": {"this_property": ["r²SCAN+U single point with electric field gradients (18 atoms, 256 k-points, spin-polarised): 30 s on 16 vCPUs (Intel Xeon).", "r²SCAN+U single point (18 atoms, 256 k-points, spin-polarised): 42 s on 16 vCPUs (Intel Xeon).", "Together these used 19 vCPU-minutes."]}}